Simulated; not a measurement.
{"formula": "PdF2", "space_group": "P2_1/c", "property": "band gap", "method": {"name": "HSE06, without phonons or spin–orbit coupling, but for the values that name the coupling", "program": "dft", "known_error": "We have no test on such crystals, and in our tests on nine compounds of Pd, Pt or Ir without moments, none an oxide, fluoride or chloride, HSE06 missed the measured gap by 0.3 eV on average, either way."}, "notes": ["If this gap lies between the filled and the empty d levels of Pd, excitations within that shell can absorb light far below it.", "HSE06's band edges were sought on its k-mesh, at points where the ground state's bands lie at or near their edges, and where its own levels pointed to a narrower gap. So a place that symmetry doesn't fix is usually taken from those bands, and is only rough.", "Coordinates of k are in the reciprocal axes of the conventional cell."], "caution": "The crystal's structure or ground state is in some doubt; see the notes after the results.", "structure": {"cell": {"a": 4.105, "b": 4.184, "c": 5.414, "beta": 115.95}, "sites": [["Pd", "2a", 0, 0, 0], ["F", "4e", 0.2444, 0.1664, 0.7803]], "relaxed_in": "r²SCAN+rVV10", "starting_structure": "a calculated one from the Alexandria database"}, "values": {"band_gap_eV": 2.62, "gap_type": "indirect", "valence_top_at": "Γ", "conduction_bottom_at": "near k = (0.32, 0, −0.21)", "least_direct_gap_eV": 2.73, "least_direct_gap_at": "Γ", "band_gap_with_spin_orbit_eV": 2.59}, "ground_state": {"method": "r²SCAN+rVV10", "program": "dft", "energy_above_hull_meV_per_atom": 77, "band_gap_eV": 0.82, "magnetic_order": "none"}, "notes_on_the_results": {"notes": ["The gap with spin–orbit coupling is HSE06's, less the 0.03 eV that the coupling takes from the gap in r²SCAN on this structure.", "The remaining notes are on the crystal's structure and ground state.", "The crystal lies 77 meV per atom above another structure of this formula, a measured one (COD 1008246) in space group Pa-3.", "Another structure of this formula, a measured one (COD 2310524) in space group P4_2/mnm, lies 59 meV per atom below the crystal."]}, "run_times": {"this_property": ["HSE06 single point with band energies (6 atoms, 200 k-points, bands at 5 k-points): 11 s on 16 vCPUs (AMD EPYC).", "r²SCAN single point, 2 runs (6 atoms): 6 s (120 k-points) and 11 s (420 k-points) on 4 vCPUs (AMD EPYC).", "r²SCAN single point with band energies (6 atoms, 240 k-points, bands at 421 k-points): 7 s on 16 vCPUs (AMD EPYC).", "r²SCAN single point with band energies (6 atoms, 240 k-points, bands at 15 k-points): 7 s on 4 vCPUs (AMD EPYC).", "r²SCAN+SOC single point with band energies (6 atoms, 200 k-points, with a search for the band edges over many further k-points): 8 s on 16 vCPUs (AMD EPYC).", "Together these used 8.5 vCPU-minutes.", "Of these, the runs added for a study of the band edges with spin–orbit coupling (methods run: r²SCAN, r²SCAN+SOC) used 5.6 vCPU-minutes.", "A calculation may also rest on runs that weren't added for it."]}}